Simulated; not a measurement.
{"formula": "Zn2NiSeO6", "space_group": "C2/c", "property": "electronic permittivity and Born charges", "method": {"name": "HSE06 perturbation theory, with the ions held, on the structure from r²SCAN+U (U = 2.4 eV on Ni), in its magnetic order", "program": "dft", "known_error": "In our tests of HSE06 on 15 magnetic insulators, beside four in which it gave no value or didn't finish, the electronic permittivity was typically 6% from the measured one, and no crystal's mean error was much over 10%, except in two compounds of Eu, whose values were 20 and 51% too high."}, "notes": ["The indices and the reflectance, at normal incidence, hold well below the gap and above the vibrations, and the polarisability is by Clausius and Mossotti's relation. A single permittivity is a mean over directions, and the single index and the reflectance follow from the mean electronic permittivity. The principal indices are listed lowest first, and the birefringence is their spread.", "Tensors have x along a and y in the plane of a and b, and a Born tensor is that of the atom at its site's listed position, with a row for each direction of the field. An element's sites are numbered in the structure's order.", "The structure's stability wasn't tested in HSE06.", "The remaining notes are on the crystal's structure and ground state.", "In our tests on oxides of divalent Mn or Ni, the gap in r²SCAN with a U was mostly too narrow, by up to 1.8 eV.", "r²SCAN+U can choose the wrong magnetic order, or give one to a crystal that really has none."], "caution": "Some of these results are doubtful; see the notes after them.", "structure": {"cell": {"a": 9.399, "b": 8.744, "c": 5.152, "beta": 96.38}, "sites": [["Zn", "8f", 0.1832, 0.0987, 0.2902], ["Ni", "4e", 0, 0.4155, 0.25], ["Se", "4e", 0, 0.76, 0.25], ["O", "8f", 0.1024, 0.2556, 0.061], ["O", "8f", 0.1089, 0.3994, 0.6245], ["O", "8f", 0.1202, 0.1017, 0.6419]], "relaxed_in": "r²SCAN+U (U = 2.4 eV on Ni)", "starting_structure": "a calculated one from the Alexandria database"}, "values": {"electronic_permittivity": 3.99, "refractive_index": 2.0, "principal_refractive_indices": [1.943, 2.02, 2.026], "birefringence": 0.083, "reflectance_below_the_gap": 0.111, "electronic_polarisability_Å3_per_formula_unit": 12.5, "electronic_permittivity_tensor": [[3.78, 0, -0.04], [0, 4.08, 0], [-0.04, 0, 4.1]], "born_charges_e": [{"site": "Zn", "mean": 2.31, "tensor": [[2.49, 0.04, 0.1], [0.12, 2.23, 0.15], [0.02, -0.16, 2.23]]}, {"site": "Ni", "mean": 1.91, "tensor": [[1.22, 0, -0.06], [0, 2.23, 0], [-0.11, 0, 2.29]]}, {"site": "Se", "mean": 4.88, "tensor": [[4.46, 0, -0.53], [0, 5.2, 0], [-0.2, 0, 4.98]]}, {"site": "O1", "mean": -1.79, "tensor": [[-1.41, 0.25, -0.32], [0.32, -1.68, 0.13], [-0.26, 0.01, -2.29]]}, {"site": "O2", "mean": -1.93, "tensor": [[-2.08, -0.28, 0.07], [-0.16, -1.98, 0.15], [0.01, 0.19, -1.73]]}, {"site": "O3", "mean": -1.99, "tensor": [[-1.83, 0.65, 0.45], [0.73, -2.28, -0.14], [0.39, -0.11, -1.85]]}]}, "ground_state": {"method": "r²SCAN+U", "program": "dft", "energy_above_hull_meV_per_atom": 35, "magnetic_order": "ferromagnetic", "kind_of_order_is_decided_in_this_method": false}, "notes_on_the_results": {"notes": ["Those differ slightly, which adds to the error of any difference between the runs, and can by itself fail a check.", "The field's k-mesh was a little too coarse. So HSE06's response is corrected by half of the change that PBEsol+U shows from that mesh to a converged one, since HSE06's electronic permittivity changed by about that share in our tests. Uncorrected, the mean electronic permittivity is 3.93.", "Where the gap without exact exchange is narrow or closed, as it is here, HSE06's electronic permittivity can be far off.", "The remaining notes are on the crystal's structure and ground state.", "The magnetic order is undecided, since the lowest states are too close to rank with confidence.", "The gap depends on the order: in r²SCAN+U and on the same k-points, another state, with opposed spins and no net moment, has a gap that is 0.14 eV wider."]}, "run_times": {"this_property": ["HSE06 single point (20 atoms, 24 k-points, spin-polarised): 18 s on 16 vCPUs (AMD EPYC).", "HSE06 DFPT permittivity and Born charges with their ground state (20 atoms, 24 k-points, spin-polarised): 41 min on 32 vCPUs (Intel Xeon).", "PBEsol+U single point (20 atoms, 48 k-points, spin-polarised): 9 s on 4 vCPUs (Intel Xeon 6975P-C).", "PBEsol+U single point (20 atoms, 180 k-points, spin-polarised): 23 s on 16 vCPUs (Intel Xeon).", "PBEsol+U single point with band energies, 2 runs (20 atoms, 180 k-points, spin-polarised): 9 s (bands at 10 k-points) and 38 s (bands at 79 k-points) on 16 vCPUs.", "PBEsol+U DFPT permittivity and Born charges with their ground state (20 atoms, 24 k-points, spin-polarised): 2.5 min on 16 vCPUs (Intel Xeon).", "PBEsol+U DFPT permittivity and Born charges with their ground state (20 atoms, 108 k-points, further k-points of its own for the field's response, spin-polarised): 64 s on 16 vCPUs (AMD EPYC).", "Together these used 23 vCPU-hours."]}}